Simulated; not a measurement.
{"property": "how strain changes a hop's barrier", "host": "zircon-type HfSiO4", "formula": "HfSiO4", "defect": "an interstitial Be", "symbol": "Be_i", "method": "Plane-wave PAW DFT, in a supercell of 180 sites with one k-point away from Γ, Gaussian smearing of 0.01 eV and no symmetry, at 0 K and without vibrations, dispersion or spin–orbit coupling. The starts are the lowest form and the highest saddle of the lowest path for long-range travel that a search with elastic bands had found in r²SCAN, without strain and with an older build. r²SCAN relaxed the atoms to 0.005 eV/Å without strain, and to 0.01 at each strain of the series. The saddle, to twice those forces, came from a minimum-mode search that tested its curvature and order once but not its ends, and was mostly followed by relaxations across that mode and our own Newton steps along it. HSE06 and PBEsol each moved the atoms again, without strain. Each method has its own lattice and elastic constants, and its cutoff's middle is 570 eV in r²SCAN, 510 eV in HSE06 and 510 eV in PBEsol. Each relaxed cell was searched for lower electronic states. A strained one starts from the unstrained structure and magnetic order, so another form may come lower under strain. Dipoles come from the stress less the perfect supercell's, averaged over the defect's own symmetry. Charged formation energies have Kumagai and Oba's correction, with r²SCAN's static permittivity and its slope in the strain. Their dipoles take the band edge's own slope, in place of the program's estimated offset. A barrier is a plain difference of energies.", "known_error": "This kind missed its check against measurements. The main methods missed five measured migration volumes, all small, by 93% of their mean size on average. Only one was in a host with a gap, germanium, where r²SCAN has the right sign but over twice the size. No saddle's anisotropy was checked. A migration volume can depend on the supercell's size, mostly in oxides and Ge. In r²SCAN a larger supercell changed 13 of 77 migration volumes by over 10% and 0.5 Å³, with a median of 19% among those. Ten of them were among the 32 in oxides, and two among the five in Ge.", "definitions": "Strain and stress are positive in tension. The conventional cell's a lies along x and its b in the plane of x and y, and tensors are listed as xx, yy, zz, yz, xz and xy. The elastic dipole is minus the formation energy's slope in the strain, with the atoms' chemical potentials fixed. The relaxation volume is that energy's slope in the pressure, where 1 Å³ is 6.24 meV/GPa. It's the crystal's change of volume at a fixed number of sites. An atom's listed neighbours are only its nearest, and may leave out bonds that are over about a tenth longer. A charged defect's values depend on where its electrons go, and have the Fermi level tied to the valence band's top unless they name the conduction band. Where a strain splits either edge, dipoles and slopes take its mean. The barrier is the saddle's energy over the lowest form's, which needn't lie beside it, and leaves out the defect's formation. The migration dipole is the saddle's less the mean over the lowest form's orientations, and a positive migration volume means that pressure raises the barrier. Under biaxial strain the crystal is a film on the named plane with a free face, and under uniaxial stress a bar along the named direction with free sides, both by linear elasticity. Slopes are for the printed orientation under each equivalent plane or direction. The series takes at each sign the one that lowers the energy most, as if the defect could turn, and does so for the form and the saddle separately, so it gives the easiest copy of this hop, which needn't be enough for long-range travel. The barrier's slopes hold only while a strain splits the lowest form's orientations by less than kT.", "notes": ["This charge needn't be the stable one at a given Fermi level.", "Without strain, one such path runs only along one line, or any equivalent one, and the search found none as low that spreads further."], "host_crystal": {"space_group": "I4_1/amd", "a_b_c_Å": {"r²SCAN": [6.581, 6.581, 5.971], "HSE06": [6.591, 6.591, 5.958], "PBEsol": [6.582, 6.582, 5.965]}, "volume_per_atom_Å3": {"r²SCAN": 10.78, "HSE06": 10.78, "PBEsol": 10.77}, "bulk_modulus_GPa": {"r²SCAN": 235, "HSE06": 231, "PBEsol": 226}, "elastic_constants_in_r²SCAN_GPa": {"C11": 448, "C12": 69, "C13": 156, "C33": 501, "C44": 117, "C66": 53}, "band_gap_eV": {"r²SCAN": 5.99, "HSE06": 7.24, "PBEsol": 5.37}, "gap_under_pressure_meV_per_GPa": {"r²SCAN": 24.8, "HSE06": 24.6, "PBEsol": 22.8}}, "lowest_form": {"charge": 2, "net_spin_μB": 0, "structure_in_r²SCAN": {"point_group_within_0.1_Å": "2", "in_words": "One Be lies between the sites, with 4 O at 1.61 to 1.66 Å and 1 Si at 2.26 Å.", "nearest_atoms_Å": ["Be 0.00 0.00 0.00", "O -0.23 1.53 0.47", "O 1.53 -0.23 -0.47", "O -1.32 -0.28 -0.97", "O -0.28 -1.32 0.97", "Si -1.60 -1.60 0.00"]}, "Bader_charges_and_volumes_in_r²SCAN": "Be +1.75 e and 1.3 Å³; the perfect host's Hf +2.81 e and 9.4 Å³; the perfect host's O -1.53 e and 13.1 Å³; the perfect host's Si +3.32 e and 2.8 Å³", "elastic_dipole_eV": {"r²SCAN": [5.9, 5.9, 5.1, -0.9, 0.9, 1.3], "HSE06": [5.6, 5.6, 5.3, -1.0, 1.0, 1.3], "PBEsol": [5.6, 5.6, 5.0, -0.6, 0.6, 1.2]}, "relaxation_volume_Å3": {"r²SCAN": 3.9, "HSE06": 3.8, "PBEsol": 3.9}, "relaxation_volume_with_the_Fermi_level_at_the_conduction_band_Å3": {"r²SCAN": 11.9, "HSE06": 11.7, "PBEsol": 11.2}}, "saddle": {"charge": 2, "net_spin_μB": 0, "structure_in_r²SCAN": {"point_group_within_0.1_Å": "1", "in_words": "One Be lies between the sites, with 3 O at 1.57 to 1.60 Å.", "nearest_atoms_Å": ["Be 0.00 0.00 0.00", "O 0.52 -1.38 -0.56", "O 0.51 1.49 -0.02", "O -1.31 -0.29 0.88"]}, "Bader_charges_and_volumes_in_r²SCAN": "Be +1.76 e and 1.4 Å³", "elastic_dipole_eV": {"r²SCAN": [6.7, 7.7, 4.5, 3.3, 0.1, -0.7], "HSE06": [6.4, 7.3, 4.7, 3.4, 0.1, -0.7], "PBEsol": [6.0, 7.3, 4.4, 2.7, -0.2, -0.6]}, "relaxation_volume_Å3": {"r²SCAN": 4.5, "HSE06": 4.4, "PBEsol": 4.4}, "relaxation_volume_with_the_Fermi_level_at_the_conduction_band_Å3": {"r²SCAN": 12.4, "HSE06": 12.3, "PBEsol": 11.7}}, "hop": {"largest_moves_between_its_ends": "Be by (-0.4, 0.1, -0.7) Å", "barrier_eV": {"r²SCAN": 0.36, "HSE06": 0.36, "PBEsol": 0.33}, "migration_dipole_eV": {"r²SCAN": [0.8, 1.8, -0.6, 3.3, 0.1, -0.7], "HSE06": [0.9, 1.7, -0.6, 3.4, 0.1, -0.7], "PBEsol": [0.4, 1.7, -0.6, 2.7, -0.2, -0.6]}, "migration_volume_Å3": {"r²SCAN": 0.6, "HSE06": 0.6, "PBEsol": 0.5}, "slopes_of_the_barrier": {"meV_per_%_of_biaxial_strain": {"(0 0 1)": {"r²SCAN": -29, "HSE06": -30, "PBEsol": -25}}, "meV_per_%_of_strain_under_uniaxial_stress": {"[1 0 0]": {"r²SCAN": -9, "HSE06": -10, "PBEsol": -5}, "[0 1 0]": {"r²SCAN": -19, "HSE06": -19, "PBEsol": -19}}}, "classical_rates_with_an_assumed_prefactor_of_1e13_per_s": {"at_400_°C": {"log10_of_hops_per_s": {"r²SCAN": 10.3, "HSE06": 10.3, "PBEsol": 10.6}, "factor_at_1_GPa_of_pressure": {"r²SCAN": 0.94, "HSE06": 0.94, "PBEsol": 0.95}, "range_of_the_methods_in_decades": 0.3}}}, "agreement_of_the_methods": "Each of the defect's volumes and slopes has 3 methods. Of the 8 that aren't close to zero, they agree on every sign, and their range is a median 6% of the largest size.", "series_in_r²SCAN": {"hydrostatic_pressure": {"volume_change_%": [-1.5, 0.0, 1.5], "pressure_GPa": [3.67, 0.0, -3.39], "lowest_form": {"mean_distance_from_Be_to_its_4_nearest_O_Å": [1.633, 1.639, 1.645]}, "saddle": {"mean_distance_from_Be_to_its_3_nearest_O_Å": [1.581, 1.584, 1.586]}, "barrier_eV": [0.372, 0.36, 0.347]}, "biaxial_strain_on_(0 0 1)": {"strain_%": [-2.0, -1.0, 0.0, 1.0, 2.0], "stress_GPa": [-9.27, -4.41, 0.0, 3.98, 7.53], "volume_change_per_unit_strain": 1.38, "lowest_form": {"mean_distance_from_Be_to_its_4_nearest_O_Å": [1.624, 1.631, 1.639, 1.646, 1.654]}, "saddle": {"mean_distance_from_Be_to_its_3_nearest_O_Å": [1.575, 1.58, 1.584, 1.588, 1.592]}, "barrier_eV": [0.419, 0.39, 0.36, 0.331, 0.303]}, "uniaxial_stress_along_[1 0 0]_unless_another_is_named": {"strain_%": [-1.0, 0.0, 1.0], "stress_GPa": [-4.13, 0.0, 3.83], "volume_change_per_unit_strain": 0.65, "lowest_form": {"mean_distance_from_Be_to_its_4_nearest_O_Å": [1.635, 1.639, 1.643]}, "saddle": {"direction": ["[1 0 0]", null, "[0 1 0]"], "mean_distance_from_Be_to_its_3_nearest_O_Å": [1.583, 1.584, 1.587]}, "barrier_eV": [0.366, 0.36, 0.342]}}, "run_times": ["r²SCAN relaxation and search for lower states of the perfect supercell, in the DFT code (180 atoms): 201 s on 16 vCPUs (AMD EPYC).", "r²SCAN relaxation and search for lower states, in the DFT code (181 atoms): 296 s on 16 vCPUs (AMD EPYC 9755).", "r²SCAN relaxations and searches for lower states under strain of the perfect supercell, in the DFT code, 4 runs (180 atoms): 239 to 641 s each on 16 vCPUs (AMD EPYC).", "r²SCAN relaxations and searches for lower states under strain, in the DFT code (181 atoms): 3,566 s on 16 vCPUs (Intel Xeon).", "r²SCAN saddle search and search for lower states, in the DFT code (181 atoms): 933 s on 16 vCPUs (AMD EPYC 9755).", "r²SCAN saddle searches and searches for lower states under strain, in the DFT code (181 atoms): 2,035 s on 16 vCPUs (Intel Xeon 6975P-C).", "HSE06 relaxation and search for lower states of the perfect supercell, in the DFT code (180 atoms): 38 s on one H200.", "HSE06 relaxation and search for lower states, in the DFT code (181 atoms): 41 s on one H100.", "HSE06 saddle search and search for lower states, in the DFT code (181 atoms): 41 s on one H100.", "PBEsol relaxation and search for lower states of the perfect supercell, in the DFT code (180 atoms): 111 s on 8 vCPUs (AMD EPYC).", "PBEsol relaxation and search for lower states, in the DFT code (181 atoms): 198 s on 8 vCPUs (AMD EPYC 9755).", "PBEsol saddle search and search for lower states, in the DFT code (181 atoms): 254 s on 8 vCPUs (AMD EPYC 9755)."]}